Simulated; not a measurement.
{"reaction": "GaCl2(NMe2) → GaHCl2 + MeN=CH2", "what": "β-Hydride elimination from NMe2 in dichloro(dimethylamido)gallium, in the gas", "ligands": {"NMe2": "dimethylamido"}, "about": "Each species is calculated as one uncharged molecule in vacuum, in its lowest form found, whatever its form in a real solid, liquid or vapour. Molecules are chosen to fill series, and some have never been made.", "series": ["β-Hydride elimination from NMe2 in MCl2(NMe2), in the gas", "β-Hydride elimination from X in GaCl2X, in the gas", "β-Hydride elimination from NMe2 in Ga(NMe2)Z2, in the gas"], "method": {"program": "The DFT code, in Gaussian basis sets, with all electrons and scalar relativity (X2C).", "structures": "Shapes, conformers and spins were searched with the learned potential OrbMol-v2. The lowest few of each spin were then relaxed in PBE0-D3(BJ), which also gave the harmonic vibrations. That used x2c-TZVPPall on C and H, and the energies' basis on other atoms.", "energies": "Single points on those structures, each with a search for lower electronic states, in x2c-TZVPPall (quadruple zeta from K on) with added diffuse functions, and with no counterpoise correction. Open shells are unrestricted, and so is a singlet where that lowers it. Each species has the spin that is lowest in ωB97M-V, which is the main method. ωB97M(2) is a double hybrid.", "CCSD(T)": "On restricted Hartree–Fock orbitals, in x2c-TZVPPall, plus MP2's change on going to x2c-QZVPPall with added diffuse functions. Hf to Hg instead have cc-pwCVTZ-PP and cc-pwCVQZ-PP, with core potentials. The valence is correlated, with any shells just under it, and the rest is frozen. It isn't extrapolated to a complete basis.", "thermal_terms": "An ideal gas at 1 bar, of rigid rotors with PBE0-D3(BJ)'s unscaled harmonic vibrations. The entropy of modes under about 100 cm⁻¹ is damped by Grimme's formula. Only one conformer counts, so entropies and free energies of floppy molecules are rough. All the methods share these terms, and the spin–orbit shift.", "charges_and_bond_orders": "Intrinsic charges and spin populations come from the DFT code's own form of intrinsic atomic orbitals, and bond orders are Wiberg–Mayer indices in similar orbitals.", "spin_orbit_coupling": "Only degenerate radicals' first-order lowering is counted, from their PBE0 orbitals, or for a free atom from the DFT code's built-in PBE atom."}, "check_against_measurements": "This kind of step is unchecked, as the check had no such case. On 16 measured enthalpies of reductive elimination (of H2, CH4, SiH4 or a halogen, mostly from groups 13 and 14), ωB97M-V is off by a mean of 11 kJ/mol (3.7%), and passes the marks that were set beforehand.", "check_of_the_search": "Of 139 random reactions that were searched again, with 2.5 times the effort and other random starts, 0 of 263 species and 2 of 32 saddles came out over 4 kJ/mol lower. The largest fall in a barrier was 41 kJ/mol (13%). The reaction enthalpies moved by a mean of 0.1 kJ/mol (0.04%). That leaves out 1 whose repeat hadn't ended.", "products_less_reactants": {"enthalpy_at_298_K_kJ_per_mol": {"ωB97M-V": 128.2, "PBE0-D3(BJ)": 139.6, "r²SCAN-D4": 133.6, "ωB97M(2)": 134.4, "CCSD(T)": 133.0}, "agreement": "The 5 values agree on its sign. They span 11 kJ/mol, or 9% of ωB97M-V's.", "its_parts_kJ_per_mol": {"ωB97M-V electronic energy": 146.8, "spin–orbit shift": 0.0, "PBE0-D3(BJ) zero-point energy": -19.1, "heating to 298 K": 0.5}, "PBE0-D3(BJ)_entropy_at_298_K_J_per_mol_K": 168, "ωB97M-V_Gibbs_energy_at_1_bar_kJ_per_mol": {"298 K": 78, "500 K": 43, "700 K": 7}, "D3(BJ)_dispersion's_part_of_PBE0's_value_kJ_per_mol": 10.9}, "barrier": {"path": "One step, in the reactant's spin, in which a hydrogen moves from the ligand's β carbon to the centre, through a four-membered ring. No other mechanism was searched, and one may be faster.", "search": "It's the lowest found in 16 tries with the learned potential OrbMol-v2, refined in PBE0-D3(BJ). It was followed downhill to both sides in PBE0-D3(BJ) too.", "check_against_measurements": "This reaction counts as unchecked, as the check had too few cases like it. A check on 9 measured activation energies (of β-hydride elimination from alkyls of B, Al and Ga, and of the decay of SiH4, Si2H6 and GeH4) missed its marks, as only 5 gave a saddle in PBE0. With ωB97M-V added for such saddles, 9 of the same cases give one, and ωB97M-V is off by a mean of 10 kJ/mol (6.3%), and most on Si2H6, whose saddle lies under its products. Its changes between like molecules are 83% off, and too few are clear for a verdict.", "from_the_separate_reactants_to_the_saddle_without_tunnelling": {"enthalpy_at_298_K_kJ_per_mol": {"ωB97M-V": 184.0, "PBE0-D3(BJ)": 180.5, "r²SCAN-D4": 170.1, "ωB97M(2)": 187.0, "CCSD(T)": 184.9}, "agreement": "The 5 values agree on its sign. They span 17 kJ/mol, or 9% of ωB97M-V's.", "its_parts_kJ_per_mol": {"ωB97M-V electronic energy": 200.5, "spin–orbit shift": 0.0, "PBE0-D3(BJ) zero-point energy": -15.0, "heating to 298 K": -1.5}, "PBE0-D3(BJ)_entropy_at_298_K_J_per_mol_K": 1, "ωB97M-V_Gibbs_energy_at_1_bar_kJ_per_mol": {"298 K": 184, "500 K": 184, "700 K": 183}, "D3(BJ)_dispersion's_part_of_PBE0's_value_kJ_per_mol": -1.8}, "saddle_in_PBE0-D3(BJ)": {"imaginary_wavenumber_cm⁻¹": 750, "breaking": [{"bond": "C–H", "length_Å": 1.66, "order": 0.32}, {"bond": "Ga–N", "length_Å": 1.988, "order": 0.51}], "forming": [{"bond": "Ga–H", "length_Å": 1.71, "order": 0.46}], "moving_hydrogen's_intrinsic_charge_e": -0.12, "centre's_intrinsic_charge_e": 0.79, "atoms_Å": "Ga 0.000 0.000 0.000; Cl 0.414 1.385 1.557; Cl -1.596 -1.404 0.093; C 1.188 -0.296 -1.871; N 1.693 -0.753 -0.720; C 2.923 -0.116 -0.274; H 0.005 0.810 -1.505; H 0.446 -0.910 -2.375; H 1.750 0.383 -2.515; H 3.728 -0.323 -0.984; H 3.207 -0.528 0.693; H 2.827 0.971 -0.160"}}, "rates": {"method": "Transition-state theory for this one path, with no tunnelling or recrossing. It's capped where the step or its reverse would outrun the collisions of hard spheres 5 Å across. It's the forward rate alone, in the high-pressure limit, so a small molecule at a reactor's pressure can be far slower, and a surface far faster. The rates aren't checked against measurements, and an error of 10 kJ/mol changes one 8-fold at 300 °C. The methods share their entropies, whose error can be tenfold too, and isn't in the spread.", "200 °C": {"log10_of_the_rate_per_s": {"ωB97M-V": -7.3, "PBE0-D3(BJ)": -6.9, "r²SCAN-D4": -5.7, "ωB97M(2)": -7.6, "CCSD(T)": -7.4}, "spread_across_methods_in_powers_of_ten": 1.9, "in_ωB97M-V": {"set_by": "the saddle", "ΔH_kJ_per_mol": 184, "log10_of_the_prefactor_of_exp(−ΔH/RT)_per_s": 13.0}}, "300 °C": {"log10_of_the_rate_per_s": {"ωB97M-V": -3.7, "PBE0-D3(BJ)": -3.3, "r²SCAN-D4": -2.4, "ωB97M(2)": -3.9, "CCSD(T)": -3.7}, "spread_across_methods_in_powers_of_ten": 1.5, "in_ωB97M-V": {"set_by": "the saddle", "ΔH_kJ_per_mol": 184, "log10_of_the_prefactor_of_exp(−ΔH/RT)_per_s": 13.1}}, "400 °C": {"log10_of_the_rate_per_s": {"ωB97M-V": -1.1, "PBE0-D3(BJ)": -0.8, "r²SCAN-D4": 0.0, "ωB97M(2)": -1.3, "CCSD(T)": -1.2}, "spread_across_methods_in_powers_of_ten": 1.3, "in_ωB97M-V": {"set_by": "the saddle", "ΔH_kJ_per_mol": 183, "log10_of_the_prefactor_of_exp(−ΔH/RT)_per_s": 13.1}}}, "species": [{"species": "GaCl2(NMe2)", "name": "dichloro(dimethylamido)gallium", "formula": "C2H6Cl2GaN", "spin": "singlet", "starts_relaxed": {"by the learned potential": 24, "by DFT, until clearly higher": 1}, "in_PBE0-D3(BJ)": {"bonds_to_the_centre": [{"ligand": "Cl", "count": 2, "distances_Å": {"Ga–Cl": 2.119}, "bond_order": 0.97, "relaxed_force_constant_N_per_m": 252, "ligand's_intrinsic_charge_e": -0.31}, {"ligand": "NMe2", "count": 1, "distances_Å": {"Ga–N": 1.785}, "bond_order": 0.99, "relaxed_force_constant_N_per_m": 417, "ligand's_intrinsic_charge_e": -0.25}], "angles_degrees": {"Cl–Ga–Cl": [119], "Cl–Ga–N": [121]}, "centre's_charge_e": {"intrinsic": 0.86, "Bader": 1.62}, "dipole_moment_D": 2.67, "highest_filled_level_eV": -6.91, "orbital_gap_eV": 5.74, "zero_point_energy_kJ_per_mol": 222.9, "entropy_at_298_K_J_per_mol_K": 392, "strongest_harmonic_infrared_bands_[cm⁻¹,km/mol]": [[449, 92], [1021, 109], [1243, 71], [2996, 173], [3036, 73]], "atoms_Å": "Ga 0.000 0.000 0.000; Cl 0.523 0.284 2.033; Cl -2.050 -0.072 -0.530; C 0.964 -0.369 -2.643; N 1.266 -0.175 -1.246; C 2.675 -0.132 -0.941; H -0.113 -0.392 -2.809; H 1.384 -1.314 -3.010; H 1.384 0.441 -3.254; H 3.170 -1.067 -1.232; H 2.836 0.017 0.127; H 3.170 0.688 -1.476"}}, {"species": "GaHCl2", "name": "dichlorohydridogallium", "formula": "HCl2Ga", "spin": "singlet", "starts_relaxed": {"by the learned potential": 16, "by DFT, until clearly higher": 3}, "in_PBE0-D3(BJ)": {"bonds_to_the_centre": [{"ligand": "H", "count": 1, "distances_Å": {"Ga–H": 1.528}, "bond_order": 0.89, "relaxed_force_constant_N_per_m": 253, "ligand's_intrinsic_charge_e": -0.14}, {"ligand": "Cl", "count": 2, "distances_Å": {"Ga–Cl": 2.119}, "bond_order": 1.0, "relaxed_force_constant_N_per_m": 253, "ligand's_intrinsic_charge_e": -0.31}], "angles_degrees": {"Cl–Ga–Cl": [115], "Cl–Ga–H": [122]}, "centre's_charge_e": {"intrinsic": 0.76, "Bader": 1.45}, "dipole_moment_D": 1.77, "highest_filled_level_eV": -9.17, "orbital_gap_eV": 7.42, "zero_point_energy_kJ_per_mol": 24.7, "entropy_at_298_K_J_per_mol_K": 300, "strongest_harmonic_infrared_bands_[cm⁻¹,km/mol]": [[135, 7], [412, 23], [440, 158], [607, 68], [2084, 72]], "atoms_Å": "Ga 0.000 0.000 0.000; H 0.403 -0.931 -1.143; Cl -0.056 2.107 -0.217; Cl -0.547 -0.722 1.916"}}, {"species": "MeN=CH2", "name": "N-methylmethanimine", "formula": "C2H5N", "smiles": "C=NC", "spin": "singlet"}], "run_times": ["search over shapes, conformers and spins, with the learned potential OrbMol-v2, 3 runs (4 to 12 atoms): 16 to 36 s each on 4 vCPUs (AMD EPYC).", "PBE0-D3(BJ) relaxations and vibrations, in the DFT code, 3 runs (4 to 12 atoms): 34 to 170 s each on 4 vCPUs (AMD EPYC).", "single points in four functionals, with PBE0's charges and bond orders, in the DFT code, 4 runs (4 to 12 atoms): 23 to 115 s each on 4 vCPUs (AMD EPYC).", "CCSD(T) in a triple-zeta basis, and MP2 in a quadruple-zeta one, in the DFT code, 2 runs (12 atoms): 75 to 80 s each on 16 vCPUs (AMD EPYC).", "CCSD(T) in a triple-zeta basis, and MP2 in a quadruple-zeta one, in the DFT code, 2 runs (4 to 8 atoms): 6 to 11 s each on 8 vCPUs (AMD EPYC).", "search for the saddle point, with the learned potential OrbMol-v2 (12 atoms): 180 s on 4 vCPUs (AMD EPYC).", "PBE0-D3(BJ) saddle search and vibrations, in the DFT code (12 atoms): 387 s on 4 vCPUs (AMD EPYC)."]}